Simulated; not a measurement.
{"formula": "BaMg2RhGa", "space_group": "P4/mmm", "property": "electric field gradients and quadrupole couplings", "method": {"name": "r²SCAN", "program": "dft", "known_error": "In our tests on 74 crystals, none a known magnet or with a U, 83 quadrupole couplings lay typically 10% from the measured ones, but small ones can be far off, and in four salts with nearly degenerate d orbitals Fe's Mössbauer splittings were mostly 1.6 to 3 times too large."}, "notes": ["The gradients are for atoms at rest. Vzz is the tensor's principal value of largest size. A coupling is the size of eQVzz/h, for the isotope's tabulated quadrupole moment Q (Stone, IAEA, INDC(NDS)-0833, 2021).", "The gradients are those of the magnetic state, whose order, uneven filling of the orbitals or slight distortion can give a site a gradient or an asymmetry that the structure's symmetry forbids. Where it makes a site's atoms differ, the largest is given. An NQR line leaves out the hyperfine field of that order, which would split it."], "caution": "Some of these results are doubtful; see the notes after them.", "values": {"sites": {"Ba": {"Vzz_1e21_V_per_m2": -0.43, "asymmetry": 0.0, "isotope": "137Ba", "quadrupole_coupling_size_MHz": 2.47, "highest_NQR_line_MHz": 1.23}, "Mg": {"Vzz_1e21_V_per_m2": -3.91, "asymmetry": 0.29, "isotope": "25Mg", "quadrupole_coupling_size_MHz": 18.8, "highest_NQR_line_MHz": 5.55}, "Rh": {"Vzz_1e21_V_per_m2": -2.55, "asymmetry": 0.0}, "Ga": {"Vzz_1e21_V_per_m2": -17.7, "asymmetry": 0.0, "Vzz_axis": "along c (towards a neighbouring Rh)", "isotope": "69Ga", "quadrupole_coupling_size_MHz": 73.2, "highest_NQR_line_MHz": 36.6}}}, "structure": {"cell": {"a": 5.066, "c": 4.868}, "sites": [["Ba", "1a", 0, 0, 0], ["Mg", "2e", 0, 0.5, 0.5], ["Rh", "1d", 0.5, 0.5, 0.5], ["Ga", "1c", 0.5, 0.5, 0]], "relaxed_in": "r²SCAN", "starting_structure": "a calculated one from the Alexandria database"}, "ground_state": {"method": "r²SCAN", "program": "dft", "energy_above_hull_meV_per_atom": 12, "magnetic_order": "ferromagnetic", "kind_of_order_is_decided_in_this_method": false}, "notes_on_the_results": {"notes": ["By Löwdin's projections, Ga's p orbital along the axis of Vzz holds 1.05 electrons, and the two across it 0.76 each on average. These counts move charge from anions to cations, so they compare only between sites with like neighbours, and to about 0.03 electron. In our tests such counts followed large changes of a gradient, but not always those of about 10%.", "At Ba, Mg and Rh, a coarser mesh of k-points may change the gradient by up to a quarter, or by 0.04 × 10²¹ V/m² where it is small.", "The remaining notes are on the crystal's structure and ground state.", "The magnetic order is undecided, since a rougher run with opposed spins, which are slight within the atomic spheres, ended near or below parallel spins and wasn't followed up. DFT often gives a metal weak moments that the real one lacks, so this one's may not be real."]}, "run_times": {"this_property": ["r²SCAN single point with electric field gradients (5 atoms, 3,168 k-points, spin-polarised): 40 s on 16 vCPUs (AMD EPYC).", "r²SCAN single point with electric field gradients (5 atoms, 1,458 k-points, spin-polarised): 74 s on 4 vCPUs (AMD EPYC).", "r²SCAN single point (5 atoms, 686 k-points, spin-polarised): 49 s on 4 vCPUs (AMD EPYC).", "Together these used 19 vCPU-minutes."]}}